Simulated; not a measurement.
{"formula": "MgZn3Se4", "space_group": "P-43m", "property": "a dopant's or impurity's charge states, levels and formation energy", "of": {"defect": "interstitial H"}, "series": ["Guests between the atoms in MgZn3Se4 (P-43m)", "H between the atoms in different crystals"], "results": {"r²SCAN": {"method": {"name": "r²SCAN supercell at one k-point, searched from several starting structures in PBEsol, corrected for its size, and set against HSE06's band edges, with the energies of the states that are stable or nearly so from a larger supercell of 96 atoms", "program": "VASP 6.6.1 for the supercells and the alignment of the band edges, and our DFT code for the host's permittivities, gap in HSE06 and competing phases, with our own scripts for the search, the relaxations and the size correction", "known_error": "As it's run here, 10 levels of interstitial hydrogen were 0.07 eV from measured ones on average, or 25% of their mean depth, and mostly too deep. The tests of the method as it's run here weren't blind: the calculation, and our rules for which values count, were refined after results on those cases had been seen, though nothing was fitted to them. With earlier builds and no larger supercell, a blind test passed our mark on hydrogen in eight semiconductors, whose depths were 0.07 eV from measured ones on average (17% of the mean depth). Formation energies were checked only for 8 interstitial 3d metals in Si, and were 0.43 eV (16%) from measured ones on average, and mostly too low.", "formation_energies": "They are VASP's, all shifted by under 0.01 eV, which is our DFT code's difference from it on single points at a charge of +1, each with its own elements. That is because VASP's PAW files here are lighter."}, "values": {"host_band_gap_in_HSE06_eV": 2.64, "stable_charges": [1, -1], "transition_levels": [{"charges": "+1/-1", "above_valence_band_eV": 1.74, "below_conduction_band_eV": 0.9}], "formation_energy_with_fermi_level_at_valence_band_top_eV": {"+1": 0.56, "-1": 4.04}, "formation_energy_with_fermi_level_in_mid_gap_eV": 1.88, "growth_for_these_energies": {"favours_the_defect": "most", "chemical_potentials_from_elements_at_0_K_eV": {"H": -0.71}, "in_equilibrium_with": ["H₂ gas at 1000 K and 1 bar"]}}, "bader_charges": {"method": "Bader's partition of r²SCAN's density in our DFT code, on VASP's structures and spins, in units of e. They are usually much smaller than formal charges.", "by_the_cell's_charge": {"+1": {"guest": -0.09, "nearest_neighbours": [{"element": "Se", "count": 1, "mean_charge": -0.49, "in_the_perfect_crystal": -1.04}]}, "−1": {"guest": -0.6, "nearest_neighbours": [{"element": "Mg", "count": 1, "mean_charge": 1.66, "in_the_perfect_crystal": 1.64}, {"element": "Zn", "count": 1, "mean_charge": 0.84, "in_the_perfect_crystal": 0.84}]}}}, "second_code": {"method": "Our DFT code repeated the stable states in r²SCAN as single points on VASP's structures and spins, with its own PAW files and its own energies of the elements. It then searched each for a lower electronic state, with the spin free and the atoms held. The structures, the band edges, any change in a larger supercell and any hydrogen-like estimate are taken from the first calculation, so those aren't checked.", "levels_above_valence_band": {"(+1/−1)": {"VASP_eV": 1.74, "dft_eV": 1.74, "difference_as_percent_of_the_gap": 0.1}}, "formation_energy_from_the_elements_in_mid_gap": {"VASP_eV": 1.17, "dft_eV": 1.17, "difference_as_percent": 0.0}, "search_by_charge": {"+1": "It found no state more than 0.05 eV lower.", "−1": "It found no state more than 0.05 eV lower."}}, "g0w0": {"method": "Our DFT code ran G₀W₀ from r²SCAN, without spin–orbit coupling, on the host's own cell, with a k-mesh of 3×3×3, and on the defect's closed shells, with the supercell's 48 sites and one k-point. A closed shell's quasiparticle gives the level with the atoms held, and our own code corrects that for the cell's size, taking its charge as a point. VASP's energy of the relaxation that follows is added where an electron leaves, and subtracted where one arrives. A level that takes several electrons at once is the mean of its steps. These levels weren't converged in the cell's size or checked against measurements, and a d or f level can depend strongly on the functional from which G₀W₀ starts.", "host's_gap_eV": 3.07, "levels": {"(+1/−1)": {"r²SCAN's_level_as_percent_of_HSE06's_gap": 66, "G₀W₀'s_level_above_its_valence_band_eV": 1.99, "as_percent_of_its_gap": 65, "steps": [{"from_charge": 1, "to_charge": 0, "G₀W₀'s_level_with_the_atoms_held_eV": 3.81, "r²SCAN's_relaxation_energy_eV": 1.07}, {"from_charge": -1, "to_charge": 0, "G₀W₀'s_level_with_the_atoms_held_eV": 0.54, "r²SCAN's_relaxation_energy_eV": 0.69, "change_in_a_larger_supercell_eV": 0.01}]}}}}, "HSE06": {"method": {"name": "HSE06 supercell at one k-point, with the atoms relaxed from where r²SCAN left them after a search in PBEsol, and corrected for its size, with r²SCAN's changes of energy in a larger supercell of 96 atoms", "program": "Our DFT code, after the semilocal runs in VASP 6.6.1, with our own scripts for the search, the relaxations and the size correction", "known_error": "As it's run here, 10 levels of interstitial hydrogen were 0.06 eV from measured ones on average, or 23% of their mean depth. The tests of the method as it's run here weren't blind: the calculation, and our rules for which values count, were refined after results on those cases had been seen, though nothing was fitted to them. With an earlier build of VASP, no larger supercell and the atoms held, a blind test passed our mark on hydrogen in eight semiconductors, whose depths were 0.09 eV from measured ones on average (20% of the mean depth)."}, "values": {"host_band_gap_eV": 2.64, "stable_charges": [1, -1], "transition_levels": [{"charges": "+1/-1", "above_valence_band_eV": 1.8, "below_conduction_band_eV": 0.84}]}}, "DD-RSH-CAM": {"method": {"name": "DD-RSH-CAM supercell at one k-point, with the atoms relaxed from where r²SCAN left them after a search in PBEsol, and corrected for its size, with r²SCAN's changes of energy in a larger supercell of 96 atoms", "program": "Our DFT code, after the semilocal runs in VASP 6.6.1, with our own scripts for the search, the relaxations and the size correction", "known_error": "As it's run here, 10 levels of interstitial hydrogen were 0.18 eV from measured ones on average, or 67% of their mean depth, and mostly too deep. We count that as a miss. The tests of the method as it's run here weren't blind: the calculation, and our rules for which values count, were refined after results on those cases had been seen, though nothing was fitted to them. With an earlier build of VASP, no larger supercell and the atoms held, a blind test passed our mark on hydrogen in eight semiconductors, whose depths were 0.13 eV from measured ones on average (29% of the mean depth)."}, "values": {"host_band_gap_eV": 3.37, "stable_charges": [1, -1], "transition_levels": [{"charges": "+1/-1", "above_valence_band_eV": 2.16, "below_conduction_band_eV": 1.21}]}}}, "agreement": "The functionals r²SCAN, HSE06 and DD-RSH-CAM agree that this defect can turn positive (a donor level) or negative (an acceptor level), and that it is stable at a charge of +1 and −1. A level counts here however deep it is, and needn't dope the crystal. The one level that can be compared is (+1/−1): r²SCAN, HSE06 and DD-RSH-CAM put it 66%, 68% and 64% of the way up their gaps, and differ by 4% of the gap. These results aren't independent: the hybrids start from r²SCAN's structures and spins, or from each other's, and try no other charge, and r²SCAN takes HSE06's band edges.", "formation_energy_from_the_elements_in_mid_gap": {"about": "The guest comes from its element at 0 K, and any atom that it replaces returns to its own, so no compound limits their chemical potentials. The Fermi level is in the middle of HSE06's gap, and each method has its own lowest charge there. The elements have r²SCAN's structures and magnetic orders in each method, but for weak moments and moves worth under 0.05 eV, and any change that r²SCAN found in a larger supercell is added in each. Unless it's noted otherwise, the r²SCAN and rev-vdW-DF2 values are VASP's, shifted by our DFT code's difference from it on single points in r²SCAN. The HSE06 value comes from the same code and supercells as its levels, with no dispersion forces. The rev-vdW-DF2 value comes from single points in VASP on r²SCAN's structures and spins, at each charge within 0.5 eV of the lowest in r²SCAN. HSE06's and rev-vdW-DF2's formation energies haven't been checked against measurements.", "r²SCAN": {"program": "VASP, shifted towards our DFT code", "charge": 1, "energy_eV": 1.17}, "HSE06": {"program": "our DFT code", "charge": 1, "energy_eV": 1.16, "by_charge_with_fermi_level_at_valence_band_top_eV": {"+1": -0.16, "−1": 3.44}}, "rev-vdW-DF2": {"program": "VASP, shifted towards our DFT code", "charge": 1, "energy_eV": 1.18}, "agreement": {"on_the_sign": "they agree", "spread_eV": 0.02, "spread_as_percent_of_the_mean_size": 2}}, "explaining_quantities": {"about": "These are for the first supercell, and the charges that came out stable, except those whose energy is only an estimate. Each functional relaxes from the last one's structure, and stops once it's predicted to gain under 8 meV more (16 in r²SCAN, after its first step), so distances may be a few hundredths of an Å off its own minimum, or still the last one's. One k-point can split bonds that should be equal, by as much as 6% for a soft centre in a narrow gap, and so a splitting of that size doesn't show a real distortion. A guest's move off its site may be false too. Orbitals are Kohn–Sham ones at the supercell's one k-point, which misses the band edges, and count from that functional's own valence-band top with no correction for the cell's charge, so they aren't transition levels. The nearest atoms needn't all be bonded.", "host_band_edges_on_r²SCAN's_structure_with_the_mean_potentials_aligned": {"r²SCAN": {"valence_band_top_eV": 0.0, "conduction_band_bottom_eV": 2.12}, "HSE06": {"valence_band_top_eV": -0.35, "conduction_band_bottom_eV": 2.29}}, "host_static_permittivity_in_r²SCAN_principal_values": [8.8, 8.8, 8.8], "r²SCAN": {"moments_and_shares": "within VASP's atomic spheres", "by_charge": {"+1": {"nearest_atoms_Å": {"Se": [1.48, 2.97], "Zn": [2.13, 3.12]}, "largest_move_of_a_host_atom_Å": 0.71, "the_cell's_moment_μB": 0, "highest_filled_orbital": {"eV": -0.46, "percent_on_the_guest": 0}, "lowest_empty_orbital": {"eV": 2.99, "percent_on_the_guest": 9}}, "-1": {"nearest_atoms_Å": {"Zn": [1.63, 2.49, 2.64], "Mg": [1.94]}, "largest_move_of_a_host_atom_Å": 0.89, "the_cell's_moment_μB": 0, "highest_filled_orbital": {"eV": 0.26, "percent_on_the_guest": 20}, "lowest_empty_orbital": {"eV": 3.61, "percent_on_the_guest": 0}}}}, "HSE06": {"moments_and_shares": "Hirshfeld's and Voronoi's, in our DFT code", "by_charge": {"+1": {"nearest_atoms_Å": {"Se": [1.48, 2.98], "Zn": [2.19, 3.09]}, "largest_move_of_a_host_atom_Å": 0.73, "the_cell's_moment_μB": 0, "highest_filled_orbital": {"eV": -0.49, "percent_on_the_guest": 0}, "lowest_empty_orbital": {"eV": 3.68, "percent_on_the_guest": 20}}, "-1": {"nearest_atoms_Å": {"Zn": [1.67, 2.48, 2.61], "Mg": [1.95]}, "largest_move_of_a_host_atom_Å": 0.87, "the_cell's_moment_μB": 0, "highest_filled_orbital": {"eV": 0.24, "percent_on_the_guest": 28}, "lowest_empty_orbital": {"eV": 4.19, "percent_on_the_guest": 0}}}}, "DD-RSH-CAM": {"moments_and_shares": "Hirshfeld's and Voronoi's, in our DFT code", "by_charge": {"+1": {"nearest_atoms_Å": {"Se": [1.48, 2.98], "Zn": [2.17, 3.11]}, "largest_move_of_a_host_atom_Å": 0.72, "the_cell's_moment_μB": 0, "highest_filled_orbital": {"eV": -0.48, "percent_on_the_guest": 0}, "lowest_empty_orbital": {"eV": 4.29, "percent_on_the_guest": 21}}, "-1": {"nearest_atoms_Å": {"Zn": [1.72, 2.45, 2.58], "Mg": [1.94]}, "largest_move_of_a_host_atom_Å": 0.83, "the_cell's_moment_μB": 0, "highest_filled_orbital": {"eV": 0.28, "percent_on_the_guest": 30}, "lowest_empty_orbital": {"eV": 4.91, "percent_on_the_guest": 0}}}}}, "structure": {"host": {"relaxed_in": "r²SCAN", "relaxed_by": "our DFT code", "cell": {"a": 5.738}, "sites": [["Mg", "1a", 0, 0, 0], ["Zn", "3c", 0, 0.5, 0.5], ["Se", "4e", 0.2562, 0.2562, 0.2562]], "starting_structure": "an ordered model of a disordered alloy, made by putting other elements into a structure from the Materials Project or the Crystallography Open Database and relaxing it with the learned potential PET-OMat"}, "defect_in_r²SCAN": {"supercell_vectors_Å": [[-5.738, -5.738, 5.738], [-5.738, 5.738, 5.738], [-5.738, 0.0, -11.475]], "the_16_nearest_atoms_from_the_guest_by_charge_Å": {"+1": [["Se", 0.68, -0.93, -0.94], ["Zn", -1.51, 1.07, 1.07], ["Se", 0.42, 2.08, 2.08], ["Zn", 1.95, -2.31, 0.77], ["Zn", 1.96, 0.76, -2.33], ["Mg", -1.15, -2.25, -2.25], ["Se", -2.58, -0.76, 2.12], ["Se", -2.59, 2.12, -0.76], ["Se", 3.21, -0.71, 2.09], ["Se", 3.22, 2.08, -0.72], ["Zn", 1.83, 3.57, 0.65], ["Zn", 1.8, 0.65, 3.59], ["Se", 0.4, 2.08, -3.66], ["Se", 0.42, -3.66, 2.09], ["Mg", -1.02, -2.18, 3.57], ["Mg", -1.05, 3.56, -2.19]], "-1": [["Zn", 0.79, 0.98, 1.03], ["Mg", 1.1, -1.15, -1.11], ["Zn", -1.55, 1.46, -1.28], ["Zn", -1.6, -1.38, 1.57], ["Se", -0.22, 0.13, -2.89], ["Se", -0.22, -2.92, 0.2], ["Se", 2.94, 0.09, 0.17], ["Se", -0.27, 3.01, 0.15], ["Se", -3.03, 0.13, 0.2], ["Se", -0.28, 0.09, 3.05], ["Se", 2.63, -2.73, -2.67], ["Zn", 1.27, 1.53, -4.22], ["Zn", 4.21, 1.53, -1.3], ["Zn", -1.6, -1.37, -4.23], ["Zn", 1.29, -4.27, 1.57], ["Zn", -1.59, -4.26, -1.31]]}}}, "notes": {"on all the methods": ["Charges from +1 to −1 were calculated, in a supercell of 48 atoms whose images lie 9.9 Å apart. There, at one mean-value k-point, away from Γ, VASP relaxed 68 defect structures with PBEsol, and then, with r²SCAN, the best at each charge that the defect held. A relaxation stops, often at its first step in the second functional, once it is predicted to gain under 4 meV more in the first or 8 meV in the second (16 after its first step), and that gain is counted. One that runs out of steps may have up to 50 meV left. The size correction (after Kumagai and Oba) uses a static permittivity of 8.8. Of the structures in PBEsol, 48 began from random places, at charges of +1 and −1. An earlier best structure at each such charge was also relaxed further in PBEsol, towards a tolerance of 0.2 meV. Where PBEsol left other forms near the best there, the lowest few were relaxed in r²SCAN too. Last, five in PBEsol began from the best structure of a nearby charge. That stage found no clearly lower state that is counted. Since the first supercell's size can decide between close structures, one more of them, at a charge of +1, was relaxed in r²SCAN in a larger one too. No clearly lower state came of that.", "Only its likeliest places and some random ones were calculated, so a lower one may have been missed.", "Only the nearest neighbours are listed, so longer bonds may be left out.", "Every value leaves out spin–orbit coupling, which in r²SCAN narrows the host's gap by 0.12 eV (6%).", "The host was relaxed with its symmetry kept. On a coarser k-mesh that both codes took, VASP's gap with the supercell's PAW files differs from our DFT code's in HSE06 by −0.017 eV (−0.7%), and in DD-RSH-CAM by −0.040 eV (−1.2%).", "DD-RSH-CAM's share of exact exchange comes from the electronic permittivity in r²SCAN, and wasn't made self-consistent. Fitted to the screening in the random-phase approximation on r²SCAN's bands, its inverse range is 1.21 Å⁻¹.", "The search can still miss a lower structure. In 91 settled defects of a random sample, twelve further random starting structures at each charge that they held lowered the least energy at some Fermi level by over 0.1 eV in 11, in r²SCAN's first supercell. The median of those falls was 0.4 eV (17% of the gap), and the largest 1.9 eV. Counting unstable charges too, 27 of 424 states fell by over 0.1 eV. This record's search had one more round than was tested there, and how often that still misses a structure wasn't measured.", "To scale any error here, 0.1 eV is 3.8% of this crystal's gap in HSE06. The tests and other runs of ours that the methods' notes cite mostly used earlier builds of the programs."], "on r²SCAN": ["Aligned by the mean electrostatic potential, HSE06's valence-band top lies 0.35 eV below r²SCAN's, and its conduction-band bottom 0.17 eV above r²SCAN's, whose gap is 2.12 eV with the supercell's settings. Unless it is said below, a deep level stays put while those edges move, so its depth changes by that edge's shift.", "With r²SCAN, VASP also relaxed the states that are stable or nearly so in a larger supercell, of 96 atoms whose images lie 14.1 Å apart, and corrected them likewise. That changed their energies by −0.02 eV at +1, −0.02 eV at 0, −0.08 eV at 0 with the electron trapped and −0.01 eV at −1. The results include those changes, while the structures and the relaxation that follows a capture are the first cell's. Any other charge takes the change of the nearest one that was repeated without a trapped carrier. Counting from the valence-band top, the first cell alone gave (+1/−1) at 1.73 eV.", "The level (+1/−1) takes more than one electron at once (negative U), and there the charge 0 lies 0.25 eV higher with its electron self-trapped (and its self-interaction taken out).", "At a charge of +1, it has 1 Se at 1.48 Å, and one Zn atom has moved 0.7 Å away from it. At a charge of −1, it has 1 Zn at 1.63 Å and 1 Mg at 1.94 Å, and one Zn atom has moved 0.9 Å towards it.", "The following capture's numbers are only for information, and aren't settled, since one of its two states is never stable. At a charge of 0 the defect can capture a hole from the valence-band top, which frees 1.99 eV. The atoms then move, by 4.0 amu^½ Å in mass-weighted distance, and give 0.98 eV to phonons, so the emission peaks at 1.01 eV. Of that relaxation, 0.10 eV is the correction for the cell's size, mostly for the ions' polarisation beyond it. The motion and its forces are only those within the cell. By the forces that set off that motion, the phonons' mean energy is 135 meV, and so the Huang–Rhys factor is 7.3. That makes the band 0.86 eV wide at half its height in the cold, and 0.86 eV at 300 K. The two states' parabolas cross 0.26 eV up, which is the classical barrier to capture without light. Any error in HSE06's gap passes into these energies. This capture is at the level (+1/0), 1.99 eV above the valence-band top and 0.65 eV below the conduction-band bottom. That isn't among the levels above, since the state at a charge of 0 misses being stable by 0.25 eV where it comes nearest. In that state the electron traps itself. 37% of its orbital is on one Se, with 20% on one Zn and 13% on one H nearby. The Se's bond to H, of 1.48 Å, lengthens by 0.33 Å, its 2 bonds to Zn, of 2.53 Å, shorten by 0.09 Å, and its bond to Mg, of 2.61 Å, shortens by 0.09 Å. The Se moves 0.24 Å relative to those neighbours.", "With the Fermi level at the valence-band top, the formation energy is 2.56 eV at a charge of 0. By these runs that charge is never stable.", "H₂ is taken as no richer than at 1000 K and 1 bar, and all else is at 0 K.", "HSE06 often makes so wide a gap too narrow, by a few tenths of an eV or, in the widest, by over 2 eV, so levels may lie further from one edge or both than is given, and one just inside the true gap may be missed. The edges' error also passes into the formation energies of charged states, and of those with a shallow or localised carrier.", "The chemical potentials rest on energies at 0 K in r²SCAN, by our DFT code, of the elements, the host and any competing phases, each relaxed within its symmetry and searched for lower magnetic states in small cells. Those phases were picked from lists of known and predicted crystals by earlier calculations and learned potentials' estimates, so one may have been missed. Unmeasured cells that seem to be only the host with a little of the guest weren't counted."], "on HSE06": ["Our DFT code then relaxed the perfect cell and four of the defect's structures in HSE06, on the same lattice. The perfect cell's atoms hardly moved. The valence-band top and the gap of 2.64 eV are HSE06's by our DFT code for the crystal's own cell, whose atoms were relaxed likewise, but on a k-mesh and with its symmetry kept. That hardly changed the gap.", "At each structure's end our DFT code searched for a lower electronic state, with the net spin free. The atoms were held in that search, so it can miss a state that is lower only once they have moved. For the states that count it found none more than 0.03 eV lower.", "With r²SCAN, VASP also relaxed the states that are stable or nearly so in a larger supercell, of 96 atoms whose images lie 14.1 Å apart, and corrected them likewise. That changed their energies by −0.02 eV at +1, −0.08 eV at 0 and −0.01 eV at −1. HSE06 wasn't run in that cell, and its energies at those charges are given the same changes. Any other charge takes the change of the nearest one that was repeated without a trapped carrier. Where its own electron is spread and not trapped, that state takes the change of the one without it.", "As the Fermi level rises through the gap, the defect's charge goes from +1 to −1. (+1/−1) lies 1.80 eV above the valence-band top and 0.84 eV below the conduction-band bottom. It takes more than one electron at once (negative U), and there the charge 0 lies 0.57 eV higher.", "Counting from the valence-band top, the study from r²SCAN's energies, in the same gap, has (+1/−1) at 1.74 eV.", "At a charge of +1, it has 1 Se at 1.48 Å, and one Zn atom has moved 0.7 Å away from it. At a charge of −1, it has 1 Zn at 1.67 Å and 1 Mg at 1.95 Å, and one Zn atom has moved 0.9 Å towards it.", "The defect's own relaxation in HSE06 gained 0.01 eV at +1, 0.02 eV at 0 and 0.01 eV at −1.", "From H₂ gas at 1000 K and 1 bar, whatever else that would form, H⁺ costs 0.55 eV with the Fermi level at the valence-band top.", "HSE06 often makes so wide a gap too narrow, by a few tenths of an eV or, in the widest, by over 2 eV, so levels may lie further from one edge or both than is given, and one just inside the true gap may be missed."], "on DD-RSH-CAM": ["Our DFT code then relaxed the perfect cell and four of the defect's structures in DD-RSH-CAM, on the same lattice. The perfect cell's atoms moved by up to 0.02 Å, which gained 0.03 eV, and the defect's structures were given the same moves beforehand. The valence-band top and the gap of 3.37 eV are DD-RSH-CAM's by our DFT code for the crystal's own cell, whose atoms were relaxed likewise, but on a k-mesh and with its symmetry kept. That widened the gap by 0.01 eV. DD-RSH-CAM's share of exact exchange falls from 100% at short range to 17% at long range, which is the inverse of the crystal's electronic permittivity, and is half way between at 0.4 Å.", "At each structure's end our DFT code searched for a lower electronic state, with the net spin free. The atoms were held in that search, so it can miss a state that is lower only once they have moved. For the states that count it found none more than 0.03 eV lower.", "With r²SCAN, VASP also relaxed the states that are stable or nearly so in a larger supercell, of 96 atoms whose images lie 14.1 Å apart, and corrected them likewise. That changed their energies by −0.02 eV at +1, −0.08 eV at 0 and −0.01 eV at −1. DD-RSH-CAM wasn't run in that cell, and its energies at those charges are given the same changes. Any other charge takes the change of the nearest one that was repeated without a trapped carrier. Where its own electron is spread and not trapped, that state takes the change of the one without it.", "As the Fermi level rises through the gap, the defect's charge goes from +1 to −1. (+1/−1) lies 2.16 eV above the valence-band top and 1.21 eV below the conduction-band bottom. It takes more than one electron at once (negative U), and there the charge 0 lies 0.52 eV higher.", "Counting from the valence-band top, the study from r²SCAN's energies, in HSE06's gap of 2.6 eV, has (+1/−1) at 1.74 eV. That puts (+1/−1) 0.90 eV below HSE06's conduction-band bottom.", "At a charge of +1, it has 1 Se at 1.48 Å, and one Zn atom has moved 0.7 Å away from it. At a charge of −1, it has 1 Zn at 1.72 Å and 1 Mg at 1.94 Å, and one Zn atom has moved 0.8 Å towards it.", "The defect's own relaxation in DD-RSH-CAM gained 0.02 eV at +1, 0.08 eV at 0 and 0.03 eV at −1.", "From H₂ gas at 1000 K and 1 bar, whatever else that would form, H⁺ costs 0.25 eV with the Fermi level at the valence-band top."]}, "run_times": ["HSE06 single point, with a search for lower states, in our DFT code (48 atoms): 296 s on 8 vCPUs (AMD EPYC).", "HSE06 relaxation, with a search for lower states, in our DFT code, 5 runs (48 to 49 atoms): 371 to 1,060 s each on 8 vCPUs (AMD EPYC, Intel Xeon).", "HSE06 band edges of the host in our DFT code, 2 runs (8 atoms): 24 to 25 s each on 16 vCPUs (AMD EPYC).", "HSE06 relaxation of the host's own cell in our DFT code (8 atoms): 14 s on 8 vCPUs (AMD EPYC).", "DD-RSH-CAM single point, with a search for lower states, in our DFT code (48 atoms): 373 s on 8 vCPUs (AMD EPYC).", "DD-RSH-CAM relaxation, with a search for lower states, in our DFT code, 5 runs (48 to 49 atoms): 407 to 1,282 s each on 8 vCPUs (AMD EPYC, Intel Xeon).", "DD-RSH-CAM band edges of the host in our DFT code, 2 runs (8 atoms): 29 to 46 s each on 16 vCPUs (AMD EPYC).", "DD-RSH-CAM relaxation of the host's own cell in our DFT code (8 atoms): 32 s on 8 vCPUs (Intel Xeon).", "HSE06 single point of a reference in our DFT code (2 atoms): 5 s on 8 vCPUs (AMD EPYC).", "DD-RSH-CAM single point of a reference in our DFT code (2 atoms): 12 s on 8 vCPUs (Intel Xeon).", "r²SCAN single point, with a search for lower states, in our DFT code, 3 runs (48 to 49 atoms): 41 to 132 s each on 8 vCPUs (AMD EPYC, Intel Xeon).", "r²SCAN single point of a reference in our DFT code (2 atoms): 4 s on 8 vCPUs (AMD EPYC).", "G₀W₀ of the host in our DFT code (8 atoms): 22 s on 16 vCPUs (Intel Xeon).", "G₀W₀ of a doped supercell in our DFT code, 2 runs (49 atoms): 97 to 213 s each on 16 vCPUs (AMD EPYC, Intel Xeon)."]}